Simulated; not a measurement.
{"formula": "Sr2MoO4", "space_group": "Immm", "property": "orbital make-up of the electronic states", "method": {"name": "r²SCAN+U (U = 2.7 eV on Mo), with Löwdin's projections of the states", "program": "our DFT code", "known_error": "In our tests on eleven compounds of Cr to Ni, VASP's U, which acts on other orbitals than our DFT code's, gave the d states 1 to 9 points more of the valence edge, in one made the lowest empty state another band's, and moved the d states' centre up by up to 0.4 eV and the anion's p down by up to 0.6 in the five where those were compared, while another choice of orbitals often changes a share by 10 to 60% of itself."}, "notes": ["Our DFT code projects the states on free atoms' orbitals, made orthogonal by Löwdin's method, and our own script averages over energy, so counts and shares are approximate.", "A shell's centre is the mean energy of the middle 80% of its filled states, over all its element's atoms, and its marks are the means around their 10% and 90% points. Its count includes its share of the bonds, so a formally empty shell has one too.", "What a shell has below the lowest energy that is counted, as in the 2s bands of N, O and F, is left out, so its count can be short.", "Energies are from the Fermi level, and states are counted down to −12 eV. A shell may have gaps between its marks, so its centre is a mean and needn't be a level. Weight in a distant band can pull a mark far out, and the centre too.", "The U lowers the filled states of the shell that it acts on and raises the empty ones, so these figures depend on its size.", "Densities of states are of both spins, and are converged to about 5%, except beside narrow peaks and in dips. Those at the Fermi level are averaged over about 0.1 eV, so beside a steep edge they take in its tail.", "The rest of the states lies in shells that aren't named, such as most elements' outer s, or in no orbital, as between the atoms. Most metals' empty p shells aren't projected on, so their neighbours' counts and shares take in part of that weight.", "The empty d shell of Sr is projected on for the shares, and not for the counts.", "The d shell of Sr is wide enough to take in part of the neighbours' states, so its weight at the Fermi level can be too high.", "The remaining notes are on the crystal's structure and ground state.", "r²SCAN+U can choose the wrong magnetic order, or give one to a crystal that really has none.", "With a U, an order of the d orbitals can distort a crystal far more than it really does."], "caution": "The crystal's structure or ground state is in some doubt; see the notes after the results.", "structure": {"cell": {"a": 3.887, "b": 4.014, "c": 12.824}, "sites": [["Sr", "4i", 0, 0, 0.3517], ["Mo", "2a", 0, 0, 0], ["O", "2b", 0, 0.5, 0.5], ["O", "2d", 0.5, 0, 0.5], ["O", "4i", 0, 0, 0.1632]], "relaxed_in": "r²SCAN+U (U = 2.7 eV on Mo)", "starting_structure": "a calculated one from the Materials Project"}, "values": {"filled_shells": {"Mo 4d": {"electrons_per_atom": 3.8, "centre_eV": -4.38, "lower_mark_eV": -7.2, "upper_mark_eV": -0.5}, "O 2p": {"electrons_per_atom": 5.1, "centre_eV": -4.04, "lower_mark_eV": -6.5, "upper_mark_eV": -2.4}}, "states_at_the_fermi_level_per_eV_per_atom": 0.096, "mean_states_per_eV_per_atom_in_ranges_from_the_fermi_level": {"−1.5 to 0 eV": 0.19, "−0.3 to 0 eV": 0.11, "0 to 0.3 eV": 0.096, "0 to 1.5 eV": 0.095}, "shares_at_the_fermi_level_percent": {"Mo 4d": 62, "O 2p": 30, "Sr 4d": 5, "the rest": 4}, "states_at_the_fermi_level_per_eV_per_atom_of_its_element": {"Sr 4d": 0.015, "Mo 4d": 0.42, "O 2p": 0.05}}, "ground_state": {"method": "r²SCAN+U", "program": "our DFT code", "energy_above_hull_meV_per_atom": 6, "magnetic_order": "antiferromagnetic", "kind_of_order_is_decided_in_this_method": false}, "notes_on_the_results": {"notes": ["Within 1.5 eV of the Fermi level the density of states, per eV and atom and averaged over about 0.1 eV, is highest (0.65) at −0.60 eV. It stays above half of that from −0.83 to −0.48 eV. Within 1.5 eV of the Fermi level it is lowest (0.000) at +1.45 eV.", "The remaining notes are on the crystal's structure and ground state.", "The crystal's relaxation began in space group I4/mmm with 7 atoms in the primitive cell, and didn't keep that symmetry.", "The magnetic order is undecided, since the states that were compared may fill their orbitals differently.", "Against the structure on which the magnetic orders were first compared, the lowest one's relaxation strains the crystal by up to 1.8%.", "The electrons with a U may settle in several states, and this is the lowest that a search found in this cell.", "The crystal comes out as a metal with its U, which suits insulators: a U favours moments, and an order of charges or orbitals that would open a gap can be missed."]}, "run_times": {"this_property": ["Our DFT code, r²SCAN+U single point with density of states, 2 runs (14 atoms, 500 k-points, 2,916-point k-mesh for the density of states, spin-polarised): 3.0 to 5.3 min each on 16 vCPUs (AMD EPYC).", "Of these, the runs added for the analysis of the shells used 47 vCPU-minutes.", "Of these, the runs added for the analysis of the Fermi level used 85 vCPU-minutes."]}}